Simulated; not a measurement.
{"formula": "CsTiBr3", "space_group": "C2/m", "property": "altermagnetism and spin splitting", "method": {"name": "r²SCAN+U+rVV10 (U = 1.4 eV on Ti)", "program": "dft", "known_error": "Its classing of a given order agreed with a second analysis for all 137 antiferromagnets in our tests, so it is as sure as the calculated order and structure."}, "notes": ["These values belong to the calculated collinear order, which may well not be the real one, and another order would have others.", "In the calculated order, spins are parallel out to 6.49 Å, and opposed in all of the Ti1–Ti1 pairs at 7.56 Å and in all of the Ti2–Ti2 pairs at 7.56 Å. An element's sites are numbered as they come in the structure. The real crystal's pattern can be another.", "The remaining notes are on the crystal's structure and ground state.", "The crystal's structure is within 0.1 Å of space group P6_3/mmc.", "In our tests on five chlorides and bromides, the gap in r²SCAN with a U was up to 1.5 eV too narrow.", "r²SCAN+U+rVV10 can choose the wrong magnetic order, or give one to a crystal that really has none.", "With a U, an order of the d orbitals can distort a crystal far more than it really does."], "caution": "The crystal's structure or ground state is in some doubt; see the notes after the results.", "structure": {"cell": {"a": 13.143, "b": 7.563, "c": 6.491, "beta": 90.43}, "sites": [["Cs", "4i", 0.3331, 0, 0.2499], ["Ti", "2a", 0, 0, 0], ["Ti", "2c", 0, 0, 0.5], ["Br", "4i", 0.165, 0, 0.7528], ["Br", "8j", 0.0818, 0.2482, 0.2539]], "relaxed_in": "r²SCAN+U+rVV10 (U = 1.4 eV on Ti)", "starting_structure": "a measured one from the Crystallography Open Database"}, "values": {"is_altermagnet": false, "largest_spin_moment_within_a_sphere_μB": 1.67}, "ground_state": {"method": "r²SCAN+U+rVV10", "program": "dft", "energy_above_hull_meV_per_atom": 0, "magnetic_order": "antiferromagnetic", "kind_of_order_is_decided_in_this_method": false}, "notes_on_the_results": {"notes": ["It isn't an altermagnet, since a translation takes one spin's atoms to the other's, which makes the two spins' bands the same at every k-point. None of the orders that were searched is one.", "The remaining notes are on the crystal's structure and ground state.", "The crystal's relaxation began in space group P6_3/mmc with 10 atoms in the primitive cell, and didn't keep that symmetry.", "The magnetic order is undecided, since the lowest states are too close to rank with confidence.", "The gap depends on the order: in r²SCAN+U+rVV10 and on the same k-points, another state, with a net moment of 2.0 μB per formula unit, has a gap that is 0.12 eV narrower."]}}